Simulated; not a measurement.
{"formula": "Y5Ir4Sn", "space_group": "P4/mmm", "property": "Bader charges", "method": {"name": "r²SCAN, with Bader's analysis of the density", "program": "our DFT code", "known_error": "In our tests on over 100 crystals, our DFT code's and VASP's mean charges of an element differed by 0.01 e in the median, and by about 0.3 e at most, in perchlorates, where our DFT code's match a calculation with all the electrons."}, "notes": ["Sites are numbered by element in the order of the structure's list, and are given only where an element's atoms differ by 0.05 e or more.", "A Bader charge is not an oxidation state: in a salt it's usually smaller, and in an alloy it also counts how the atoms share the space.", "Our own script averages the atoms' charges, and gives any maximum of the density on a bond between two like atoms of a non-metal or metalloid to those atoms.", "Electrons between the atoms, as in an electride, count as an atom's unless the density has a maximum there.", "The values leave out spin–orbit coupling."], "caution": "The crystal's structure or ground state is in some doubt; see the notes after the results.", "values": {"mean_charges_e": {"Y": 1.66, "Ir": -1.79, "Sn": -1.14}, "charges_of_unlike_sites_e": {"Y1": 1.69, "Y2": 1.69, "Y3": 1.61, "Ir1": -1.73, "Ir2": -1.84}, "mean_basin_volumes_Å3": {"Y": 14.4, "Ir": 26.8, "Sn": 34.0}}, "structure": {"cell": {"a": 3.363, "c": 18.853}, "sites": [["Y", "1a", 0, 0, 0], ["Y", "2g", 0, 0, 0.1862], ["Y", "2g", 0, 0, 0.3724], ["Ir", "2h", 0.5, 0.5, 0.0934], ["Ir", "2h", 0.5, 0.5, 0.2822], ["Sn", "1d", 0.5, 0.5, 0.5]], "relaxed_in": "r²SCAN", "starting_structure": "a calculated one from the Alexandria database"}, "ground_state": {"method": "r²SCAN", "program": "our DFT code", "energy_above_hull_meV_per_atom": 33, "magnetic_order": "ferromagnetic", "kind_of_order_is_decided_in_this_method": false}, "notes_on_the_results": {"notes": ["The remaining notes are on the crystal's structure and ground state.", "The magnetic order is undecided, since the lowest states are too close to rank with confidence. DFT often gives a metal weak moments that the real one lacks, so this one's may not be real.", "Spin–orbit coupling takes the ground state's largest spin moment from 0.16 to 0.04 μB."]}, "run_times": {"this_property": ["Our DFT code, r²SCAN single point with Bader charges (10 atoms, 484 k-points, spin-polarised): 30 s on 16 vCPUs (AMD EPYC)."]}}